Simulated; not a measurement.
{"formula": "CdS", "space_group": "P6_3mc", "property": "Seebeck coefficient against doping and temperature", "of": {"carriers": "holes"}, "method": {"name": "Boltzmann equation at a constant relaxation time, on HSE06's bands with spin–orbit coupling, as our own script fitted them to its levels and r²SCAN's", "program": "The DFT code and BoltzTraP2 26.3.1", "known_error": "In our only tests with gaps over 1 eV in r²SCAN, on three oxides and TiCoSb, whose gaps reach 2.2 eV, it fell short of all 14 measured coefficients, typically by a third. Our checks add no k-points between the lines that a note describes, so a value can occasionally be off by several times what they show, above all where many bands cross near an edge, as in a supercell."}, "notes": ["Each mass is that of one parabolic band with as many holes and the same conductivity or Seebeck coefficient.", "The values without an axis are for grains of all orientations side by side.", "While one sign of carrier conducts, the coefficient depends on how the relaxation time changes with energy, and not on its length. The second set of values has scattering in proportion to the density of states, which in doped crystals missed measurements by more, nearly always falling short, and sometimes had the wrong sign.", "Doping only moves the Fermi level in the static crystal's bands, which is crude at 10²¹ per cm³. Phonon drag and polarons are left out, and whether the crystal can be so doped or so heated isn't calculated.", "The remaining notes are on the crystal's structure and ground state.", "A crystal with this formula and space group has been made, but this one began from another, predicted structure, and needn't have the same arrangement of atoms.", "The gap in r²SCAN+rVV10 is typically 20 to 30% too narrow, by our tests."], "caution": "Some of these results are doubtful; see the notes after them.", "structure": {"cell": {"a": 4.141, "c": 13.489}, "sites": [["Cd", "2a", 0, 0, 0], ["Cd", "2b", "1/3", "2/3", 0.2502], ["S", "2a", 0, 0, 0.188], ["S", "2b", "1/3", "2/3", 0.4382]], "relaxed_in": "r²SCAN+rVV10", "starting_structure": "a calculated one from the Alexandria database"}, "values": {"net_doping_per_cm3": [1e+18, 1e+19, 1e+20, 1e+21], "seebeck_coefficient_microvolt_per_K": {"300 K": [565, 369, 190, 61], "600 K": [670, 472, 279, 110], "900 K": [726, 528, 332, 151]}, "seebeck_coefficient_with_scattering_by_density_of_states_microvolt_per_K": {"300 K": [493, 297, 126, 37], "600 K": [602, 405, 216, 72], "900 K": [663, 465, 271, 104]}, "seebeck_coefficient_by_axis_microvolt_per_K": {"a": {"300 K": [564, 368, 189, 64], "600 K": [674, 476, 283, 117], "900 K": [732, 534, 338, 158]}, "c": {"300 K": [567, 370, 190, 53], "600 K": [663, 465, 271, 95], "900 K": [712, 514, 317, 135]}}, "conductivity_over_relaxation_time_1e18_per_ohm_m_s": {"300 K": [0.024, 0.24, 2.4, 22], "600 K": [0.023, 0.23, 2.3, 22], "900 K": [0.022, 0.22, 2.2, 21]}, "conductivity_over_relaxation_time_by_axis_1e18_per_ohm_m_s": {"a": {"300 K": [0.024, 0.24, 2.3, 23], "600 K": [0.023, 0.23, 2.3, 22], "900 K": [0.022, 0.22, 2.2, 22]}, "c": {"300 K": [0.024, 0.24, 2.4, 22], "600 K": [0.023, 0.23, 2.3, 20], "900 K": [0.021, 0.21, 2.0, 18]}}, "fermi_level_below_the_valence_band_top_eV": {"300 K": [-0.1, -0.04, 0.04, 0.19], "600 K": [-0.26, -0.14, -0.01, 0.17], "900 K": [-0.45, -0.27, -0.09, 0.15]}, "conductivity_mass_in_electron_masses": {"300 K": [1.2, 1.2, 1.2, 1.3], "600 K": [1.2, 1.2, 1.2, 1.3], "900 K": [1.3, 1.3, 1.3, 1.4]}, "seebeck_mass_in_electron_masses": {"300 K": [1.7, 1.8, 1.9, 2.1], "600 K": [2.0, 2.0, 2.0, 2.0], "900 K": [2.0, 2.0, 2.0, 2.1]}, "highest_power_factor_over_relaxation_time_1e10_W_per_m_K2_s": {"300 K": 10, "600 K": 27, "900 K": 47}, "doping_at_that_power_factor_per_cm3": {"300 K": 3e+20, "600 K": 6e+20, "900 K": 1e+21}, "seebeck_coefficient_at_that_power_factor_microvolt_per_K": {"300 K": 114, "600 K": 143, "900 K": 151}, "gap_of_these_bands_eV": 2.17}, "ground_state": {"method": "r²SCAN+rVV10", "program": "dft", "energy_above_hull_meV_per_atom": 0, "magnetic_order": "none"}, "notes_on_the_results": {"notes": ["The bands are r²SCAN's, corrected by a fit to HSE06's own levels at 38 k-points. Near the edges the fit misses a point that is left out of it by about 4 meV, on average.", "The bands have a gap of 2.17 eV, against a gap of 1.61 eV in r²SCAN with spin–orbit coupling.", "The sums count the calculated bands' states within 1.2 eV of the band edges, with BoltzTraP2's limit on the Fermi function's argument (fd._FD_XMAX) set to 60. For the second set, our script finds the mean squared velocity at each energy in bins of 0.005 meV, on up to eight randomly shifted k-meshes.", "BoltzTraP2 interpolated the bands from 115 k-points that symmetry leaves distinct, and misses further points near the edges by about 2 meV. The crystal's lattice planes lie up to 13.5 Å apart, so each k-point near a band edge was put on a line of 12 across the zone, at right angles to those planes. As a check, the sums were repeated with lines of half as many, and with a Fourier series that is smoother from one line to the next, each time with other random shifts. That changes the given tables of Seebeck coefficients and conductivities by 4% or less, with a coefficient's size taken as at least 86 μV/K and at most 500.", "The highest power factor is sought among the dopings of 10¹⁷ to 10²¹ per cm³ that give the coefficient the carriers' own sign, and leave the Fermi level within 0.5 eV of the gap. At 900 K it is still rising at one of those limits."]}, "run_times": {"this_property": ["r²SCAN single point, 2 runs (8 atoms): 5 s (72 k-points) and 13 s (243 k-points) on 4 vCPUs (AMD EPYC).", "r²SCAN single point with band energies, 2 runs (8 atoms, 72 k-points): 8 s (bands at 46 k-points) and 9 s (bands at 3 k-points) on 4 vCPUs (AMD EPYC).", "r²SCAN+SOC single point with band energies, 3 runs (8 atoms, 72 k-points): from 22 s (bands at 24 k-points) to 41 s (bands at 71 k-points) on 16 vCPUs (Intel Xeon), summing to 96 s.", "r²SCAN+SOC single point with band energies, 2 runs (8 atoms, 72 k-points): 24 s (bands at 8 k-points) and 26 s (bands at 13 k-points) on 4 vCPUs (AMD EPYC).", "Gaussian-process model of a hybrid's correction to the bands, 3 runs: 1 to 2 s each on 4 vCPUs (AMD EPYC), summing to 4 s.", "HSE06+SOC single point with band energies, 2 runs (8 atoms, 32 k-points, light settings): 2.6 min (bands at 12 k-points) and 3.0 min (bands at 18 k-points) on 16 vCPUs (AMD EPYC).", "BoltzTraP2, band interpolation and Boltzmann transport, 3 runs (8 atoms, 24 bands): from 38 s (88 irreducible k-points) to 39 s (115 irreducible k-points) on 4 vCPUs (Intel Xeon), summing to 1.9 min.", "Together these used 2.2 vCPU-hours."]}}